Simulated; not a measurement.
{"formula": "CsScPo2", "space_group": "P6_3/mmc", "property": "effective masses", "method": {"name": "r²SCAN+rVV10 without spin–orbit coupling or phonons, as the bare bands' conductivity masses, averaged over each edge's carriers at 300 K", "program": "The DFT code and BoltzTraP2 26.3.1", "known_error": "In our tests on two lead chalcogenides, of whose gaps spin–orbit coupling takes much, masses without it were about four times the measured ones or more."}, "notes": ["A carrier's mass is the harmonic mean over directions.", "The distance to the next band is the least at one k-point, among the states within 0.1 eV of the edge.", "Spin–orbit coupling splits a degenerate valence top, and can make the holes' density-of-states mass lighter.", "Values are capped at 50 mₑ. A heavier mass is only rough, and the interpolation's noise can make it far too light.", "The remaining notes are on the crystal's structure and ground state.", "Nearly all the compounds of Po from which the hull is built are copies of like elements' compounds, so a missing competing phase is likelier than usual.", "Without spin–orbit coupling, the gap in r²SCAN+rVV10 of a compound of Pb, Bi or Po can be far wider than the real one, as it is in PbTe and Bi₂Te₃.", "With spin–orbit coupling a gap in r²SCAN+rVV10 is usually too narrow, so it needn't be nearer the real one than the gap without."], "caution": "Some of these results are doubtful; see the notes after them.", "structure": {"cell": {"a": 4.422, "c": 17.921}, "sites": [["Cs", "2c", "1/3", "2/3", 0.25], ["Sc", "2a", 0, 0, 0], ["Po", "4f", "1/3", "2/3", 0.5924]], "relaxed_in": "r²SCAN+rVV10", "starting_structure": "a guess, made by putting other elements into another crystal's structure, with its cell estimated from like compounds, by learned potentials and a fit to DFT's volumes"}, "values": {"electron_mass_mₑ": 0.63, "electron_masses_by_direction_mₑ": {"in the ab plane": 0.56, "along c": 0.86}, "electron_density_of_states_mass_mₑ": 1.6, "effective_density_of_conduction_states_at_300_K_per_cm3": 5.3e+19, "conduction_bottom_at": "M", "distance_to_the_next_conduction_band_eV": 0.06, "hole_mass_mₑ": 0.45, "hole_masses_by_direction_mₑ": {"in the ab plane": 0.3, "along c": "over 50"}, "hole_density_of_states_mass_mₑ": 1.7, "effective_density_of_valence_states_at_300_K_per_cm3": 5.4e+19, "valence_top_at": "Γ", "distance_to_the_next_valence_band_eV": 0.0}, "ground_state": {"method": "r²SCAN+rVV10", "program": "dft", "energy_above_hull_meV_per_atom": 0, "magnetic_order": "none"}, "notes_on_the_results": {"notes": ["Spin–orbit coupling, which is left out, takes much of HSE06's gap, so the real masses may be far from these, and even several times lighter.", "Holes, whose edge lies at Γ: 0.30 mₑ in the ab plane and 120 along c, with a harmonic mean of 0.45. Their density-of-states mass, with all bands and valleys, is 1.67 mₑ. Two bands meet at the edge, to within 5 meV."]}, "run_times": {"this_property": ["r²SCAN+rVV10 single point with band energies (8 atoms, 98 k-points, bands at 28 k-points): 52 s on 4 vCPUs (Intel Xeon).", "r²SCAN+rVV10 single point with band energies, 5 runs (8 atoms, 98 k-points): from 8 s (bands at 76 k-points) to 40 s (bands at 320 k-points) on 16 vCPUs, summing to 2.0 min.", "BoltzTraP2, band interpolation and Boltzmann transport (8 atoms, 7 bands, 332 irreducible k-points): 19 s on 4 vCPUs (AMD EPYC).", "Together these used 36 vCPU-minutes."]}}